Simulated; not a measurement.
{"material": "amorphous Y₀.₉Hf₀.₁O₁.₅₅ on InAs", "family": "amorphous insulators on silicon, germanium and other cubic channels", "design": {"channel": "InAs", "host": "Y", "guest": "Hf", "share": 0.1, "nitrogen": 0}, "what": "one cell of amorphous Y₀.₉Hf₀.₁O₁.₅₅", "formula": "Hf4Y36O62", "method": "Quenched from the melt with the learned potential PET-MAD, which also gave the vibrations, and relaxed with its cell in r²SCAN (our DFT code). The gap with vibrations is from one snapshot, so its difference from the gap at rest is noisy. A gap is at Γ. It passes over one filled level for every 20 anions, and up to as many empty ones that are spread over fewer than ten atoms. The optical permittivity is from r²SCAN in VASP.", "check_against_measurements": {"summary": "This method failed its check, against internal photoemission from one group on 12 channels and photoemission from seven groups on silicon. Between channels, a change in the insulator's conduction edge over the channel's valence edge was 0.68 eV off (root mean square), where 0.5 was allowed and predicting no change gives 0.70. A change of insulator was 0.69 eV off for electrons, against 0.64, and 0.87 for holes, against 0.92. Without silica, both were about twice as far off as predicting no change. Against internal photoemission, the conduction edges of insulators other than silica lay 0.5 eV too low on silicon, on average, and 0.5 eV too high on germanium. Barriers for holes were 0.7 eV too high on average, and Al₂O₃'s and HfO₂'s on silicon 0.9 to 2.3 eV too high. Nine of the alloy channels weren't compared, SiGe among them. The channel's gap, which the barrier for electrons subtracts, is unchecked, as are the density, the permittivity and the bonds.", "properties": {}}, "caveats": ["By our own rule, a cell is partly crystallised if its cations' strongest Bragg peak is over half a perfect crystal's. Glassy ones have 0.15 to 0.4 of it, and some lie between.", "The hybrid's gaps of these glasses can miss those of real films by about 2 eV either way. Silica's is 9.9 eV against a measured 8.9 (Afanas'ev and Stesmans, 2000)."], "quench_ps": 13.8, "partly_crystallised": true, "density_g_cm3": 5.536, "optical_permittivity_zz": 3.864, "gap_ev": {"r2scan": 4.423, "hse06": 5.398, "dielectric_dependent_pbe0": 6.21, "dielectric_dependent_pbe0_with_vibrations": 5.96}, "cations": {"Hf": {"anions_around": 6.0, "median_bond_angstrom": 2.082}, "Y": {"anions_around": 6.361, "median_bond_angstrom": 2.296}}, "largest_force_left_ev_angstrom": 0.014, "structure_from_learned_potential": {"lattice_angstrom": [[11.413, 0.0, 0.0], [0.0, 11.413, 0.0], [0.0, 0.0, 11.413]], "sites_fractional": [["O", 0.9833, 0.1515, 0.2833], ["Y", 0.8042, 0.4667, 0.5587], ["Y", 0.812, 0.2532, 0.869], ["O", 0.6064, 0.4964, 0.3488], ["Y", 0.1193, 0.0181, 0.237], ["O", 0.9787, 0.1198, 0.5632], ["O", 0.46, 0.0469, 0.6566], ["Y", 0.8127, 0.0653, 0.1524], ["O", 0.1311, 0.42, 0.7868], ["O", 0.8758, 0.3825, 0.7155], ["Y", 0.4647, 0.5099, 0.1827], ["O", 0.5921, 0.8061, 0.5465], ["O", 0.7284, 0.1111, 0.7575], ["O", 0.1101, 0.6883, 0.2225], ["Y", 0.8548, 0.1851, 0.4364], ["Y", 0.6, 0.1668, 0.6043], ["O", 0.3629, 0.3462, 0.0336], ["O", 0.4924, 0.181, 0.4331], ["Y", 0.2494, 0.7695, 0.3819], ["O", 0.8747, 0.4665, 0.9658], ["O", 0.2295, 0.028, 0.8598], ["Y", 0.8914, 0.0024, 0.7034], ["O", 0.2599, 0.8131, 0.9813], ["Y", 0.9432, 0.7964, 0.2855], ["O", 0.5712, 0.9351, 0.3159], ["O", 0.1646, 0.5783, 0.023], ["O", 0.2174, 0.1815, 0.6188], ["O", 0.3942, 0.3698, 0.308], ["O", 0.7043, 0.3066, 0.5012], ["O", 0.0663, 0.9011, 0.6515], ["Y", 0.3442, 0.9923, 0.0286], ["Y", 0.5401, 0.4575, 0.7356], ["Y", 0.5376, 0.239, 0.0234], ["O", 0.8604, 0.6219, 0.6691], ["O", 0.6868, 0.7375, 0.3424], ["O", 0.9023, 0.4645, 0.2236], ["O", 0.7357, 0.9107, 0.0579], ["Y", 0.1441, 0.8252, 0.8191], ["O", 0.9769, 0.1736, 0.7962], ["Y", 0.0518, 0.2927, 0.6488], ["Y", 0.2447, 0.5862, 0.6328], ["O", 0.3117, 0.77, 0.7448], ["O", 0.9896, 0.9407, 0.8798], ["O", 0.371, 0.6853, 0.5196], ["O", 0.3135, 0.9281, 0.4756], ["Y", 0.3497, 0.1463, 0.7607], ["Hf", 0.7046, 0.9005, 0.4377], ["O", 0.622, 0.6258, 0.1279], ["Y", 0.6995, 0.7368, 0.7037], ["Y", 0.4248, 0.862, 0.6247], ["Y", 0.2784, 0.2647, 0.1902], ["O", 0.4361, 0.1331, 0.1642], ["Y", 0.9843, 0.7374, 0.5713], ["Y", 0.9704, 0.5378, 0.8038], ["O", 0.6285, 0.5594, 0.5993], ["Y", 0.1447, 0.0239, 0.5268], ["O", 0.0796, 0.893, 0.3854], ["O", 0.4651, 0.1002, 0.9105], ["Y", 0.6884, 0.5065, 0.9874], ["Y", 0.4428, 0.7222, 0.8839], ["O", 0.11, 0.3697, 0.2166], ["O", 0.1334, 0.6512, 0.478], ["O", 0.7026, 0.1396, 0.0046], ["O", 0.8244, 0.8529, 0.5733], ["Y", 0.7564, 0.5797, 0.2666], ["Y", 0.6293, 0.9803, 0.8935], ["O", 0.7764, 0.2356, 0.2581], ["O", 0.385, 0.6017, 0.0304], ["Hf", 0.2588, 0.7041, 0.115], ["O", 0.281, 0.8976, 0.2116], ["Y", 0.2703, 0.466, 0.9203], ["Y", 0.9912, 0.5774, 0.0871], ["Y", 0.0681, 0.0977, 0.9432], ["Hf", 0.9496, 0.2965, 0.1916], ["Y", 0.5997, 0.3049, 0.3276], ["Y", 0.5411, 0.6457, 0.4511], ["O", 0.6317, 0.3558, 0.8753], ["O", 0.8585, 0.7101, 0.1343], ["O", 0.4972, 0.8672, 0.0184], ["O", 0.9529, 0.365, 0.475], ["Y", 0.4117, 0.0336, 0.3341], ["O", 0.192, 0.1173, 0.0912], ["O", 0.9775, 0.6994, 0.9281], ["Y", 0.0655, 0.4942, 0.3834], ["O", 0.9045, 0.628, 0.406], ["O", 0.3722, 0.6689, 0.2584], ["O", 0.2397, 0.1432, 0.3556], ["O", 0.449, 0.2999, 0.6584], ["Hf", 0.8857, 0.8377, 0.9815], ["O", 0.7853, 0.8606, 0.8328], ["O", 0.6073, 0.3856, 0.1304], ["O", 0.5494, 0.8407, 0.7779], ["O", 0.195, 0.4213, 0.5228], ["Y", 0.6089, 0.8158, 0.1656], ["O", 0.9756, 0.9411, 0.1155], ["O", 0.7211, 0.0617, 0.5034], ["Y", 0.328, 0.2844, 0.4879], ["O", 0.6143, 0.6109, 0.8467], ["O", 0.3765, 0.5381, 0.7799], ["O", 0.8227, 0.9444, 0.3112], ["O", 0.0934, 0.6635, 0.7175], ["O", 0.9308, 0.2099, 0.0426]]}, "structure_after_r2scan": {"lattice_angstrom": [[11.395, -0.297, 0.04], [-0.297, 11.339, 0.316], [0.04, 0.316, 11.407]], "sites_fractional": [["O", 0.013, 0.2138, 0.2695], ["Y", 0.806, 0.4671, 0.5634], ["Y", 0.8151, 0.2465, 0.8693], ["O", 0.6152, 0.5042, 0.343], ["Y", 0.1008, 0.0494, 0.2561], ["O", 0.9868, 0.1201, 0.5449], ["O", 0.4636, 0.0449, 0.6664], ["Y", 0.8001, 0.071, 0.1451], ["O", 0.1303, 0.4178, 0.7743], ["O", 0.8805, 0.3757, 0.7221], ["Y", 0.4799, 0.5199, 0.1874], ["O", 0.5939, 0.806, 0.5441], ["O", 0.7183, 0.1168, 0.754], ["O", 0.173, 0.6557, 0.2376], ["Y", 0.8678, 0.1997, 0.4168], ["Y", 0.6019, 0.1754, 0.5994], ["O", 0.3555, 0.3231, 0.9966], ["O", 0.4963, 0.186, 0.4286], ["Y", 0.2536, 0.7701, 0.3958], ["O", 0.8773, 0.4152, 0.9894], ["O", 0.2224, 0.0252, 0.865], ["Y", 0.8743, 0.0097, 0.6799], ["O", 0.2229, 0.8183, 0.0115], ["Y", 0.9227, 0.8314, 0.2884], ["O", 0.583, 0.952, 0.3129], ["O", 0.1107, 0.6046, 0.9358], ["O", 0.221, 0.1787, 0.6195], ["O", 0.386, 0.3753, 0.2936], ["O", 0.7144, 0.3083, 0.4816], ["O", 0.0559, 0.9019, 0.6658], ["Y", 0.3306, 0.9986, 0.0317], ["Y", 0.5274, 0.4526, 0.745], ["Y", 0.5342, 0.2411, 0.0142], ["O", 0.8553, 0.6178, 0.6729], ["O", 0.7256, 0.7616, 0.3306], ["O", 0.9359, 0.4745, 0.23], ["O", 0.7253, 0.9012, 0.0579], ["Y", 0.1445, 0.8071, 0.8287], ["O", 0.9703, 0.1463, 0.7941], ["Y", 0.0525, 0.2869, 0.6498], ["Y", 0.2348, 0.5729, 0.6455], ["O", 0.3132, 0.765, 0.7573], ["O", 0.9965, 0.8818, 0.921], ["O", 0.3736, 0.6775, 0.5278], ["O", 0.3154, 0.9277, 0.486], ["Y", 0.3495, 0.1461, 0.7621], ["Hf", 0.7088, 0.9161, 0.4409], ["O", 0.6468, 0.6339, 0.1204], ["Y", 0.7037, 0.7288, 0.7119], ["Y", 0.4308, 0.8587, 0.6314], ["Y", 0.2771, 0.2687, 0.1695], ["O", 0.4276, 0.1399, 0.1613], ["Y", 0.9831, 0.7386, 0.5727], ["Y", 0.9654, 0.5318, 0.8149], ["O", 0.6254, 0.5517, 0.6028], ["Y", 0.1485, 0.0197, 0.5393], ["O", 0.0785, 0.8885, 0.3914], ["O", 0.4627, 0.0904, 0.9125], ["Y", 0.7042, 0.5089, 0.9818], ["Y", 0.4412, 0.7002, 0.8865], ["O", 0.1206, 0.3928, 0.1005], ["O", 0.1311, 0.6503, 0.4894], ["O", 0.6897, 0.1347, 0.9999], ["O", 0.8255, 0.8497, 0.5647], ["Y", 0.7803, 0.5862, 0.2661], ["Y", 0.6252, 0.9875, 0.8793], ["O", 0.7811, 0.2447, 0.2371], ["O", 0.3563, 0.5937, 0.0512], ["Hf", 0.3089, 0.7412, 0.1361], ["O", 0.3012, 0.8977, 0.2293], ["Y", 0.237, 0.4584, 0.9303], ["Y", 0.0454, 0.5972, 0.1059], ["Y", 0.0537, 0.0626, 0.9531], ["Hf", 0.9516, 0.3229, 0.1378], ["Y", 0.6102, 0.3085, 0.3162], ["Y", 0.5432, 0.6457, 0.4535], ["O", 0.638, 0.3566, 0.8719], ["O", 0.9008, 0.7132, 0.1424], ["O", 0.4572, 0.8341, 0.0434], ["O", 0.9563, 0.3671, 0.4911], ["Y", 0.4123, 0.0382, 0.3336], ["O", 0.1856, 0.1092, 0.0938], ["O", 0.8413, 0.6492, 0.9153], ["Y", 0.065, 0.5013, 0.3949], ["O", 0.9007, 0.6119, 0.4211], ["O", 0.4398, 0.6936, 0.2724], ["O", 0.2449, 0.146, 0.3574], ["O", 0.4522, 0.2988, 0.6511], ["Hf", 0.8503, 0.8072, 0.9779], ["O", 0.7818, 0.877, 0.8215], ["O", 0.5989, 0.3892, 0.1243], ["O", 0.5504, 0.8315, 0.7853], ["O", 0.2005, 0.4194, 0.5189], ["Y", 0.5939, 0.8116, 0.1803], ["O", 0.9678, 0.9626, 0.1412], ["O", 0.7336, 0.0654, 0.5229], ["Y", 0.3298, 0.287, 0.4799], ["O", 0.5999, 0.6027, 0.8489], ["O", 0.3655, 0.5311, 0.7938], ["O", 0.8393, 0.9941, 0.3305], ["O", 0.0847, 0.6615, 0.715], ["O", 0.9259, 0.1845, 0.0321]]}, "run_times": ["r²SCAN and HSE06 on the channel's crystal in our DFT code (8 atoms): 52 s on 16 vCPUs (AMD EPYC).", "melt, quench and vibrations of the glass with PET-MAD, 6 runs (102 atoms): 1,525 to 1,653 s each on 4 vCPUs (AMD EPYC).", "r²SCAN relaxation of the glass in our DFT code, 6 runs (102 atoms): 103 to 610 s each on 16 vCPUs (AMD EPYC, Intel Xeon).", "levels of the glass in our DFT code, once with HSE06 and twice with dielectric-dependent PBE0, 6 runs (102 atoms): 237 to 523 s each on 16 vCPUs (AMD EPYC).", "melt and quench of the insulator on the channel with PET-MAD, 10 runs (248 atoms): 1,187 to 2,760 s each on 16 vCPUs (AMD EPYC).", "r²SCAN relaxation of the stack in our DFT code, 10 runs (248 atoms): 306 to 734 s each on 16 vCPUs (AMD EPYC, Intel Xeon)."]}